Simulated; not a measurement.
{"formula": "CaZrO3", "space_group": "Pnma", "property": "point defect", "of": {"defect": "interstitial O"}, "method": {"name": "r²SCAN supercell at one k-point, searched from several starting structures in PBEsol, relaxed in VASP, given its energies by single points in our DFT code, corrected for its size, and set against HSE06's band edges, with VASP's changes of energy in a larger supercell of 200 atoms", "program": "VASP 6.6.1 for the supercells' structures, with our DFT code for their energies, our DFT code for the band edges and the permittivity, and pydefect 0.10.1 for the correction", "known_error": "This sort of defect wasn't checked systematically, but donors' levels deeper than 0.1 eV were 0.4 eV from measured ones on average, and anion vacancies' 0.6 eV; formation energies were 0.5 eV off for Schottky and Frenkel pairs, nearly all in halides, and a like calculation of neutral oxygen vacancies was 0.8 eV off; those tests had no larger supercell. All those tests but the oxygen vacancies' had VASP's energies for the supercells, and not our DFT code's. The cells weren't relaxed again in our DFT code, which would usually change the energies only slightly. A capture's relaxation and emission peak are more sensitive to that."}, "notes": ["Charges from +4 to −2 were calculated, in a supercell of 80 atoms whose images lie 11.2 Å apart. There, at one mean-value k-point, away from Γ, VASP relaxed 39 defect structures with PBEsol, and then, with r²SCAN, the best at each charge that the defect held. A relaxation stops, often at its first step in the second functional, once it is predicted to gain under 4 meV more in the first or 8 meV in the second, and that gain is counted. One that runs out of steps may have up to 50 meV left. The size correction (after Kumagai and Oba) uses a static permittivity of 29 to 53 by axis.", "The remaining notes are on the crystal's structure and ground state.", "The gap in r²SCAN is typically 20 to 30% too narrow, by our tests."], "caution": "The crystal's structure or ground state is in some doubt; see the notes after the results.", "values": {"host_band_gap_eV": 5.64, "stable_charges": [3, 2, 1, 0, -2], "transition_levels": [{"charges": "+3/+2", "above_valence_band_eV": 0.62, "below_conduction_band_eV": 5.02}, {"charges": "+2/+1", "above_valence_band_eV": 0.72, "below_conduction_band_eV": 4.92}, {"charges": "+1/0", "above_valence_band_eV": 0.87, "below_conduction_band_eV": 4.77}, {"charges": "0/-2", "above_valence_band_eV": 2.74, "below_conduction_band_eV": 2.9}], "formation_energy_with_fermi_level_at_valence_band_top_eV": {"+4": 0.89, "+3": -0.11, "+2": 0.51, "+1": 1.24, "0": 2.11, "-1": 5.05, "-2": 7.59}, "formation_energy_with_fermi_level_in_mid_gap_eV": 1.95, "growth_for_these_energies": {"favours_the_defect": "most", "chemical_potentials_from_elements_at_0_K_eV": {"O": -1.1}, "in_equilibrium_with": ["O₂ gas at 1000 K and 1 bar"]}, "opposite_growth": {"chemical_potentials_from_elements_at_0_K_eV": {"O": -5.67}, "in_equilibrium_with": ["solid Ca₂ZrO₄ (structure by analogy)", "solid Zr₂O from OQMD"], "adds_to_formation_energy_eV": 4.57}, "unpaired_electrons": {"+3": 1, "+2": 0, "+1": 1, "0": 0, "-2": 0}, "capture_of_a_carrier": {"charge_before": -1, "captures": "hole", "zero_phonon_line_eV": 2.94, "relaxation_energy_eV": 2.23, "mean_phonon_energy_meV": null, "huang_rhys_factor": null, "classical_barrier_to_nonradiative_capture_eV": null, "emission_peak_if_radiative_eV": null, "emission_width_at_300_K_eV": null}}, "structure": {"cell": {"a": 5.771, "b": 8.013, "c": 5.579}, "sites": [["Ca", "4c", 0.0516, 0.25, 0.4862], ["Zr", "4a", 0, 0, 0], ["O", "4c", 0.4583, 0.25, 0.6078], ["O", "8d", 0.2002, 0.5573, 0.6975]], "relaxed_in": "r²SCAN", "starting_structure": "a measured one from the Crystallography Open Database"}, "ground_state": {"method": "r²SCAN", "program": "our DFT code", "energy_above_hull_meV_per_atom": 0, "magnetic_order": "none"}, "notes_on_the_results": {"notes": ["Aligned by the mean electrostatic potential, HSE06's valence-band top lies 0.73 eV below r²SCAN's, and its conduction-band bottom 0.34 eV above r²SCAN's, whose gap is 4.57 eV with the supercell's settings. Unless it is said below, a deep level stays put while those edges move, so its depth changes by that edge's shift.", "The formation energies and levels are from single points in our DFT code with r²SCAN, at the same k-point, on the structures that VASP relaxed: the perfect cell's and the defect's at charges of +4, +3, +2, +1, 0, −1 and −2. The elements' energies are our DFT code's too, as the chemical potentials are. The structures, the spins, the orbitals that decide which states count, the changes in the larger supercell and the relaxation that follows a capture are VASP's. So are r²SCAN's own gap and band edges above, and the energy by which the perfect crystal traps a carrier, which therefore compares only roughly with the energies here.", "With r²SCAN, VASP also relaxed the states that are stable or nearly so in a larger supercell, of 200 atoms whose images lie 14.9 Å apart, and corrected them likewise. That changed their energies by +0.05 eV at +3, +0.02 eV at +2, 0.00 eV at +1, −0.02 eV at 0, −0.05 eV at −1 and +0.01 eV at −2. The results include those changes, while the structures, the relaxation that follows a capture and any other state's energy are the first cell's. Counting from the valence-band top, the first cell alone gave (+3/+2) at 0.65 eV; (+2/+1) at 0.74 eV; (+1/0) at 0.89 eV; (0/−2) at 2.73 eV.", "The level (0/−2) takes more than one electron at once (negative U), and there the charge −1 lies 0.20 eV higher.", "At a charge of −2, it has 2 Zr at 2.09 Å, 2 Ca at 2.23 to 2.30 Å and 3 O at 2.34 to 2.37 Å, and 2 O atoms have moved 0.6 to 0.8 Å away from it. At a charge of 0, it has 1 O at 1.50 Å. At a charge of +1, with one unpaired electron and 69% of the atoms' spin on five O, it has 1 O at 1.47 Å. At a charge of +2, it has 2 O at 1.48 Å. At a charge of +3, with one unpaired electron and 57% of the atoms' spin on four O, it has 2 O at 1.42 Å.", "From its element at 0 K, whatever else that would form, it costs 1.10 eV less.", "At a charge of −1 the defect can capture a hole from the valence-band top, which frees 2.94 eV. The atoms then rearrange, by 11.8 amu^½ Å in mass-weighted distance, and give 2.23 eV to phonons, so the emission peaks at 0.71 eV. Of that relaxation, 0.34 eV is the correction for the cell's size, mostly for the ions' polarisation beyond it. The motion and its forces are only those within the cell. An atom moves by 1.5 Å or more, so that distance is too long if a like site lies nearer. By the forces that set off that motion, the phonons' mean energy is 31 meV, and so the Huang–Rhys factor is 73. That makes the band 0.62 eV wide at half its height in the cold, and 0.84 eV at 300 K. The two states' parabolas cross 0.06 eV up, which is the classical barrier to capture without light. Any error in HSE06's gap passes into these energies. This capture is at the level (0/−1), 2.94 eV above the valence-band top and 2.70 eV below the conduction-band bottom. That isn't among the levels above, since the state at a charge of −1 misses being stable by 0.20 eV where it comes nearest. In that state, with one unpaired electron and 89% of the atoms' spin on two O, it has 3 O at 2.01 to 2.40 Å, 2 Zr at 2.10 to 2.13 Å and 2 Ca at 2.26 to 2.44 Å, and one O atom has moved 0.7 Å away from it. One pair of parabolas doesn't describe so long a move, so the phonons' energy, the Huang–Rhys factor and the barrier can't be trusted. By these energies so much of what the capture frees goes to phonons that it would hardly give light, so its peak and width are only for information. The hole is taken from its band's edge, though by this method it first traps itself in this crystal, by 0.69 eV, which would lower the zero-phonon line by as much. In our tests in GaN, this method's emission peaks were 0.15 to 0.9 eV too low.", "O₂ is taken as no richer than at 1000 K and 1 bar, and all else is at 0 K. With the Fermi level less than 0.04 eV above the valence-band top, or less than 1.84 eV below the conduction-band bottom, its energy is below zero, so it would form until it had pushed the Fermi level back.", "At a charge of +4, where it isn't stable, the last carriers may be the band's own, which only so small a cell holds near the defect. The level (+3/+2) lies inside r²SCAN's own valence band, and would leave the gap if it moved with that edge to HSE06's. The level (+2/+1) lies inside r²SCAN's own valence band, and would leave the gap if it moved with that edge to HSE06's. By this method, the last hole at a charge of +3 and +2 is bound hardly more deeply, if at all, than one that traps itself in the perfect crystal, which gains 0.69 eV with its self-interaction avoided. So it may belong or pass to the host, and those charges may not be stable. The charges +2 and +1 are stable by 0.07 eV at most, which is within this method's error, so they may not all be stable. Each charge's spin was chosen in PBEsol, at a k-point that splits degenerate levels, so a higher one may be the true one. Only its likeliest places were calculated, so a lower one may have been missed. Only the nearest neighbours are listed, so longer bonds may be left out. HSE06 often makes so wide a gap too narrow, by a few tenths of an eV or, in the widest, by over 2 eV, so levels may lie further from one edge or both than is given, and one just inside the true gap may be missed. The edges' error also passes into the formation energies of charged states, and of those with a shallow or localised carrier.", "The remaining notes are on the crystal's structure and ground state.", "Learned potentials relaxed some other structures of this formula and put them higher, and DFT didn't calculate them, so one may still be lower."]}, "run_times": {"this_property": ["Our DFT code, r²SCAN single point, 9 runs: from 9 s (20 atoms, 36 k-points) to 2.1 min (81 atoms, 1 k-point, spin-polarised, charged cell) on 4 vCPUs (Intel Xeon), summing to 10 min.", "Our DFT code, HSE06 single point with band energies (20 atoms, 24 k-points, bands at 5 k-points): 79 s on 16 vCPUs (Intel Xeon).", "Our DFT code, r²SCAN single point with band energies (20 atoms, 90 k-points, bands at 4 k-points): 9 s on 4 vCPUs (AMD EPYC 9R45).", "Our DFT code, r²SCAN DFPT Γ-point phonons, permittivity and Born charges with their ground state (20 atoms, 36 k-points, further k-points of its own for the field's response): 32 s on 16 vCPUs (AMD EPYC).", "pydefect, finite-size charge corrections, 42 runs: 2 to 6 s each on 4 vCPUs, summing to 1.8 min.", "Its runs, timed or not, include those on the perfect crystal, and any on an element, but not those behind its hull of competing phases."]}}